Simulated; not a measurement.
{"formula": "(NH4)2PO2NH2S", "space_group": "P-1", "property": "Bader charges", "method": {"name": "r²SCAN+rVV10, with Bader's analysis of the density", "program": "our DFT code", "known_error": "In our tests on over 100 crystals, our DFT code's and VASP's mean charges of an element differed by 0.01 e in the median, and by about 0.3 e at most, in perchlorates, where our DFT code's match a calculation with all the electrons."}, "notes": ["Sites are numbered by element in the order of the structure's list, and are given only where an element's atoms differ by 0.05 e or more.", "A Bader charge is not an oxidation state: in a salt it's usually smaller, and in an alloy it also counts how the atoms share the space.", "Our own script averages the atoms' charges, and gives any maximum of the density on a bond between two like atoms of a non-metal or metalloid to those atoms.", "The remaining notes are on the crystal's structure and ground state.", "In a crystal of molecules, the gap in r²SCAN+rVV10 was typically 35 to 45% narrower than by G₀W₀ in our tests."], "structure": {"cell": {"a": 6.534, "b": 6.896, "c": 7.423, "alpha": 94.17, "beta": 107.76, "gamma": 89.16}, "sites": [["P", "2i", 0.1625, 0.2984, 0.237], ["O", "2i", 0.156, 0.2182, 0.4223], ["O", "2i", 0.2374, 0.5097, 0.259], ["N", "2i", 0.0963, 0.702, 0.8999], ["N", "2i", 0.2317, 0.8293, 0.5054], ["N", "2i", 0.3607, 0.4042, 0.7741], ["H", "2i", 0.0945, 0.8083, 0.5456], ["H", "2i", 0.1599, 0.8395, 0.9355], ["H", "2i", 0.1174, 0.6395, 0.0254], ["H", "2i", 0.2183, 0.9625, 0.4469], ["H", "2i", 0.2413, 0.7141, 0.41], ["H", "2i", 0.2809, 0.3376, 0.6408], ["H", "2i", 0.2729, 0.5222, 0.8056], ["H", "2i", 0.3667, 0.8347, 0.6246], ["H", "2i", 0.3728, 0.3062, 0.8766], ["H", "2i", 0.4876, 0.5522, 0.2266], ["S", "2i", 0.3471, 0.1256, 0.1168]], "relaxed_in": "r²SCAN+rVV10", "starting_structure": "a measured one from the Crystallography Open Database"}, "values": {"mean_charges_e": {"P": 3.32, "O": -1.54, "N": -1.36, "H": 0.49, "S": -1.06}, "charges_of_unlike_sites_e": {"N1": -1.6, "N2": -1.24, "N3": -1.24, "H1": 0.51, "H2": 0.43, "H3": 0.45, "H4": 0.51, "H5": 0.52, "H6": 0.52, "H7": 0.49, "H8": 0.47, "H9": 0.47, "H10": 0.52}, "mean_basin_volumes_Å3": {"P": 4.7, "O": 18.0, "N": 17.4, "H": 2.8, "S": 34.6}}, "ground_state": {"method": "r²SCAN+rVV10", "program": "our DFT code", "energy_above_hull_meV_per_atom": 0, "magnetic_order": "none"}, "notes_on_the_results": {"notes": ["The basins leave out 2% of the cell, where the density is under 0.001 electrons per bohr³."]}, "run_times": {"this_property": ["Our DFT code, r²SCAN+rVV10 single point with Bader charges (34 atoms, 120 k-points): 18 s on 16 vCPUs (AMD EPYC)."]}}